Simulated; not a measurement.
{"series": "Capture at the (+4/+3) level of defects on a site of O in rock-salt MgO", "what_changes": "the atom that is put in", "about": "These values are gathered from the members' own records, and the series may have further members that aren't given here. A pair of members is compared in the methods that have both. The methods disagree on it if two put it in opposite orders, each by more than any stated margin, and it's otherwise too close to tell if one is within that margin. Signs are counted likewise. A percentage is null where the mean size is within the margin. Agreement between methods doesn't show that they're right.", "quantities": [{"quantity": "the level above the valence band, in eV", "methods_and_checks": ["DFT, in supercells of 120 to 224 sites, with the screened hybrid HSE06, r²SCAN with 1/ε∞ of exact exchange (DD-r²SCAN), the middle-range hybrid HISS and plain r²SCAN. Each has its own band edges and its own curves, along the line between the two charges' minima. A small v is a vacancy. HSE06's levels passed their lab check, missing 55 measured ones, mostly in Si, Ge and GaN, by 0.13 eV on average (10% of the gap), while HISS's and r²SCAN's failed it. HSE06's differences within a host missed by 0.14 eV, nearly their own mean size, its only three in oxides were about 0.4 eV too shallow, and no gate oxide or silicon nitride was checked."], "members": [{"member": "C_O", "note": "+3 is never the stable charge. Its own record has further notes. In C_O(+4), C has left its site. In C_O(+3), C has left its site.", "HSE06": 2.21, "DD-r²SCAN": 3.14, "HISS": 2.77, "r²SCAN": 1.2}, {"member": "N_O", "note": "Its own record has further notes. In N_O(+4), N has left its site. In N_O(+3), N has left its site. It's outside the gap in r²SCAN.", "HSE06": 0.22, "DD-r²SCAN": 1.29, "HISS": 0.76, "r²SCAN": -0.61}, {"member": "P_O", "note": "+4 is never the stable charge. Its own record has further notes. In P_O(+4), P has left its site. In P_O(+3), P has left its site.", "HSE06": 1.24, "DD-r²SCAN": 2.37, "HISS": 1.83, "r²SCAN": 0.51}, {"member": "S_O", "note": "+3 is never the stable charge. Its own record has further notes. It's outside the gap in r²SCAN.", "HSE06": 1.19, "DD-r²SCAN": 2.33, "HISS": 1.97, "r²SCAN": -0.26}], "agreement": {"margin": 0.03, "all methods": {"on_each_member's_sign": {"agree": 2, "disagree": 2}, "on_each_pair's_order": {"agree": 5, "disagree": 1}}, "DD-r²SCAN against HSE06": {"on_each_member's_sign": {"agree": 4, "disagree": 0}, "on_each_pair's_order": {"agree": 6, "disagree": 0}, "mean_difference": 1.07, "mean_absolute_difference_as_percent_of_the_mean_size": 87.9, "mean_absolute_difference_in_changes_between_members_as_percent_of_their_mean_size": 11.5}, "HISS against HSE06": {"on_each_member's_sign": {"agree": 4, "disagree": 0}, "on_each_pair's_order": {"agree": 5, "disagree": 1}, "mean_difference": 0.618, "mean_absolute_difference_as_percent_of_the_mean_size": 50.8, "mean_absolute_difference_in_changes_between_members_as_percent_of_their_mean_size": 12.5}, "r²SCAN against HSE06": {"on_each_member's_sign": {"agree": 2, "disagree": 2}, "on_each_pair's_order": {"agree": 6, "disagree": 0}, "mean_difference": -1.0, "mean_absolute_difference_as_percent_of_the_mean_size": 82.7, "mean_absolute_difference_in_changes_between_members_as_percent_of_their_mean_size": 38.9}}}, {"quantity": "the mean of the two charges' relaxation energies, in eV", "methods_and_checks": ["DFT, in supercells of 120 to 224 sites, with the screened hybrid HSE06, r²SCAN with 1/ε∞ of exact exchange (DD-r²SCAN), the middle-range hybrid HISS and plain r²SCAN. Each has its own band edges and its own curves, along the line between the two charges' minima. A small v is a vacancy. These missed their lab check: 20 in HSE06, mostly in GaN, were too large by 0.17 eV on average (53% of their mean), as an offset and not a factor, though changes within a host were good to 28%."], "members": [{"member": "C_O", "note": "+3 is never the stable charge. Its own record has further notes. In C_O(+4), C has left its site. In C_O(+3), C has left its site.", "HSE06": 2.49, "DD-r²SCAN": 2.7, "HISS": 2.72, "r²SCAN": 2.45}, {"member": "N_O", "note": "Its own record has further notes. In N_O(+4), N has left its site. In N_O(+3), N has left its site. r²SCAN's rests on an extended curve.", "HSE06": 1.62, "DD-r²SCAN": 1.77, "HISS": 1.76, "r²SCAN": 1.48}, {"member": "P_O", "note": "+4 is never the stable charge. Its own record has further notes. In P_O(+4), P has left its site. In P_O(+3), P has left its site.", "HSE06": 1.26, "DD-r²SCAN": 1.34, "HISS": 1.35, "r²SCAN": 1.2}, {"member": "S_O", "note": "+3 is never the stable charge. Its own record has further notes. HSE06's and r²SCAN's rest on an extended curve.", "HSE06": 3.12, "DD-r²SCAN": 3.51, "HISS": 3.53}]}, {"quantity": "the classical barrier to capturing an electron, in eV, where the level is in the gap and the curves give one under 2.5", "methods_and_checks": ["DFT, in supercells of 120 to 224 sites, with the screened hybrid HSE06, r²SCAN with 1/ε∞ of exact exchange (DD-r²SCAN), the middle-range hybrid HISS and plain r²SCAN. Each has its own band edges and its own curves, along the line between the two charges' minima. A small v is a vacancy. These missed their lab check: half of 16 in HSE06 were 0.12 to 2.3 eV where the measured activation energy is under 0.09, so a high one doesn't show that the real capture is slow."], "members": [{"member": "C_O", "note": "+3 is never the stable charge. Its own record has further notes. In C_O(+4), C has left its site. In C_O(+3), C has left its site. HSE06's rests on an extended curve.", "HSE06": 0.0}, {"member": "N_O", "note": "Its own record has further notes. In N_O(+4), N has left its site. In N_O(+3), N has left its site. HSE06's is over 2.5."}, {"member": "P_O", "note": "+4 is never the stable charge. Its own record has further notes. In P_O(+4), P has left its site. In P_O(+3), P has left its site. HSE06's is over 2.5."}, {"member": "S_O", "note": "+3 is never the stable charge. Its own record has further notes. HSE06's, DD-r²SCAN's and HISS's rest on an extended curve."}]}, {"quantity": "the classical barrier to capturing a hole, in eV, where the level is in the gap and the curves give one under 2.5", "methods_and_checks": ["DFT, in supercells of 120 to 224 sites, with the screened hybrid HSE06, r²SCAN with 1/ε∞ of exact exchange (DD-r²SCAN), the middle-range hybrid HISS and plain r²SCAN. Each has its own band edges and its own curves, along the line between the two charges' minima. A small v is a vacancy. These missed their lab check: half of 16 in HSE06 were 0.12 to 2.3 eV where the measured activation energy is under 0.09, so a high one doesn't show that the real capture is slow."], "members": [{"member": "C_O", "note": "+3 is never the stable charge. Its own record has further notes. In C_O(+4), C has left its site. In C_O(+3), C has left its site.", "HSE06": 0.0, "HISS": 0.03}, {"member": "N_O", "note": "Its own record has further notes. In N_O(+4), N has left its site. In N_O(+3), N has left its site.", "DD-r²SCAN": 0.03}, {"member": "P_O", "note": "+4 is never the stable charge. Its own record has further notes. In P_O(+4), P has left its site. In P_O(+3), P has left its site.", "HSE06": 0.0, "DD-r²SCAN": 0.24, "HISS": 0.06, "r²SCAN": 0.1}, {"member": "S_O", "note": "+3 is never the stable charge. Its own record has further notes."}]}]}